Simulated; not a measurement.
{"formula": "SrFeO3", "space_group": "C222_1", "property": "effective masses", "method": {"name": "r²SCAN+U without spin–orbit coupling or phonons, as the bare bands' conductivity masses, averaged over each edge's carriers at 300 K", "program": "The DFT code and BoltzTraP2 26.3.1", "known_error": "We have no test on magnets, whose masses depend strongly on the functional and the U."}, "notes": ["A carrier's mass is the harmonic mean over directions.", "The distance to the next band is the least at one k-point, among the states within 0.1 eV of the edge.", "The moments are held in their order, which a real crystal may have lost at 300 K. Another order, even of nearly the same energy, can halve or double a heavy mass.", "These masses can depend strongly on the U, and with the same U two codes differed by a quarter in one of our tests. Real carriers in such a crystal may hop as small polarons, which are left out.", "Coordinates of k are in the reciprocal axes of the conventional cell.", "The remaining notes are on the crystal's structure and ground state.", "In our tests on oxides, the gap in r²SCAN with a U missed measured ones by 0.5 eV on average, and was about as often too wide as too narrow.", "r²SCAN+U can choose the wrong magnetic order, or give one to a crystal that really has none."], "caution": "Some of these results are doubtful; see the notes after them.", "values": {"electron_mass_mₑ": 0.84, "electron_masses_by_direction_mₑ": {"along b": 0.34, "along a": 1.7, "along c": 21}, "electron_density_of_states_mass_mₑ": 1.6, "effective_density_of_conduction_states_at_300_K_per_cm3": 5e+19, "conduction_bottom_at": "zone-boundary point k = (0, 1, 0.5)", "distance_to_the_next_conduction_band_of_its_spin_eV": 1.24, "hole_mass_mₑ": 2.1, "hole_masses_by_direction_mₑ": {"along b": 1.1, "along a": 3.8, "along c": 4.0}, "hole_density_of_states_mass_mₑ": 3.1, "effective_density_of_valence_states_at_300_K_per_cm3": 1.4e+20, "valence_top_at": "near k = (0.19, 1, 0.49)", "distance_to_the_next_valence_band_of_its_spin_eV": 0.39}, "structure": {"cell": {"a": 5.483, "b": 9.486, "c": 9.289}, "sites": [["Sr", "4a", 0.0202, 0, 0], ["Sr", "4b", 0, 0.3346, 0.25], ["Fe", "8c", 0.0145, 0.3344, 0.8877], ["O", "4a", 0.5465, 0, 0], ["O", "4b", 0, 0.8182, 0.25], ["O", "8c", 0.2235, 0.247, 0.4798], ["O", "8c", 0.2315, 0.4134, 0.7222]], "relaxed_in": "r²SCAN+U (U = 2.5 eV on Fe)", "starting_structure": "a guess, made by putting other elements into another crystal's structure, and relaxing or resizing it with learned potentials"}, "ground_state": {"method": "r²SCAN+U", "program": "dft", "energy_above_hull_meV_per_atom": 47, "magnetic_order": "antiferromagnetic"}, "notes_on_the_results": {"notes": ["The gap of these bands, 0.16 eV, is well under HSE06's, 1.01, but HSE06 can overstate the gaps of such compounds, so either may be the nearer.", "The real crystal may be a metal, without these band edges.", "The remaining notes are on the crystal's structure and ground state.", "The crystal lies 47 meV per atom above another structure of this formula, one from the Materials Project in space group Pm-3m."]}, "run_times": {"this_property": ["r²SCAN+U single point with band energies, 6 runs (20 atoms, 180 k-points, spin-polarised): from 24 s (bands at 1 k-point) to 2.5 min (bands at 320 k-points) on 16 vCPUs (AMD EPYC), summing to 8.0 min.", "BoltzTraP2, band interpolation and Boltzmann transport (20 atoms, 6 bands, 579 irreducible k-points): 8 s on 4 vCPUs (AMD EPYC).", "Together these used 2.2 vCPU-hours."]}}